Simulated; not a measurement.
{"step": "Si–H + H in a bond of the channel → bare Si + H₂, in a cell of charge −1", "site": "a dangling bond on Si, backed by two Si and one O", "place": "0.4 Å into the Si from interface 1, the upper (001) face of Si under HfO₂", "stack": "HfO₂ on Si(001)", "series": ["H that takes the H off one passivated site (at H113, a dangling bond on Si, backed by two Si and one O) in a stack of HfO₂ on Si(001), by that H", "the step X–H + H in a bond of the channel → bare X + H₂, in a cell of charge −1 (X is the site's own atom), at the dangling bonds in a stack of HfO₂ on Si(001)"], "model": "The clean cell has 237 atoms and is 10.9 × 10.9 Å in the plane. It repeats 17 Å of Si and 14 Å of amorphous HfO₂, with no vacuum. The cell is a periodic stack of 17 Å of Si(001), at its own r²SCAN lattice in the plane, and 14 Å of amorphous HfO₂, of about 10.0 g/cm³. The channel's two faces have 24 Si–O and 4 Si–H bonds, and 2 Si–Si between their own atoms. The film has just enough oxygen to close every shell. The learned potentials NEP89 and PET-MAD melted the film and cooled it over about 160 ps, with restraints that kept the faces' chosen bonds, the layers and a small dipole, and kept it from crystallising. It was chosen from several such quenches for a clean gap and a weak field in the channel, in r²SCAN. r²SCAN made and undid 24 defects in it, to let it settle, and relaxed its atoms and its period. A real interface has many local structures, and this is only one model.", "method": "Plane-wave PAW DFT in our DFT code, with waves that fade out about a cutoff of 510 eV and end at 561, the one k-point (¼, ¼, ¼) and 0.01 eV of Gaussian smearing. A model of springs sketched routes for this step, with its possible partners and the sides from which they meet. A learned potential followed those, and proposed 4 routes. The meta-GGA r²SCAN took a single point at each one's top, and relaxed the ends of each, with all atoms free in a fixed lattice. It ran a climbing-image nudged elastic band of five inner images on 2 of them, and the one with about the lowest top is given, with a preference for the named bonds and for low ends. The screened hybrid HSE06 then relaxed that route's ends and band again. The values in the double range-separated hybrid HISS are single points on HSE06's structures. A charge's periodic images are removed by this study's own solution of Komsa and Pasquarello's model for layered dielectrics. A band edge is the bulk's in the same functional, lined up by the potential in its layer. Every functional's start, top and end were solved with a search for lower electronic states. This is one step at one site of one model, and another mechanism can be lower. The energies have no vibrations, tunnelling or temperature.", "known_errors": "Against 10 measured activation energies of H₂'s reaction with dangling bonds and of the H's loss, with zero-point terms, HSE06 was 0.35 eV off on average (16% of their size). That missed our marks, but beat predicting no change between like cases. The others' mean misses were: HISS 0.36 eV (17%), r²SCAN 0.39 eV (18%). At the Si and Ge of a channel, its barriers counted from H₂ in the gas were on average 0.33 eV too low (21%), and its energies to free an H atom 0.48 eV too high (18%). Some of the measured barriers count from H₂ dissolved in the oxide, which could move that first error by 0.1 eV (6%) either way. Those are all in Si, SiGe, SiC or SiO₂, and no other material's, passivant's or step's energy was checked. This stack's HSE06 barrier for holes from Si into amorphous HfO₂, as a mean over its interfaces, is 0.20 eV (8%) under the median of 6 laboratories' measurements, which span 0.6 eV. This stack's HSE06 barrier for electrons from the valence edge of Si into amorphous HfO₂, as a mean over its interfaces, is 0.07 eV (2%) under one laboratory's measurement. In 162 cases drawn at random, a wider search from another seed found a top over 0.1 eV lower in r²SCAN for 11, by up to 1.05 eV (65% of its barrier). In 124 cases, VASP's r²SCAN barrier on the same structures differed by 0.01 eV on average (0.9%). A site alone was relaxed once from the clean stack's structure, with no search for lower forms. ", "notes": ["In HSE06 and r²SCAN H239 starts on Si93 alone, and not midway in a bond."], "conventions": "The reaction energy is the end's less the start's. Each is this route's own local minimum, with the reactants or the products side by side, and their lowest form can lie well under it. Atoms keep their numbers in the clean stack, but for added ones and the site's own H, which follow those, and z runs across the layers. Each near atom is given in one periodic image, so a bond may cross the cell's edge. An IAO charge is an atom's charge in our DFT code's intrinsic atomic orbitals. This thin cell's gap is wider than the bulk's, so it can hold a carrier on atoms that it would leave in a thick layer.", "bonds_in_HSE06": {"broken": ["Si93–H239", "Si102–H238"], "formed": ["Si85–Si93", "H238–H239"]}, "barrier_eV": {"HSE06": 1.14, "HISS": 1.31, "r²SCAN": 1.14}, "reverse_barrier_eV": {"HSE06": 0.59, "HISS": 0.66, "r²SCAN": 0.59}, "reaction_energy_eV": {"HSE06": 0.54, "HISS": 0.65, "r²SCAN": 0.56}, "eV over the neutral dangling bond alone, H₂ in the gas and an electron at the conduction edge of Si": {"start": {"HSE06": -0.32, "HISS": -0.36, "r²SCAN": -0.23}, "top": {"HSE06": 0.82, "HISS": 0.95, "r²SCAN": 0.91}, "end": {"HSE06": 0.23, "HISS": 0.29, "r²SCAN": 0.32}}, "agreement_of_the_functionals": {"spread_of_the_barrier": "0.17 eV, or 15% of HSE06's barrier", "all_give_the_reaction_energy_one_sign": true}, "paths": {"HSE06": {"distance_along_it_angstrom": [0.0, 0.84, 1.82, 2.64, 3.25, 4.18, 5.17], "uncorrected_energy_eV": [0.0, 0.11, 0.33, 0.17, 0.31, 1.12, 0.53], "lengths_angstrom": {"Si85–Si93": [2.92, 2.65, 2.45, 2.37, 2.37, 2.39, 2.37], "Si88–H239": [2.9, 2.72, 2.62, 2.98, 2.69, 2.86, 2.88], "Si93–H239": [1.55, 1.58, 1.79, 2.52, 2.43, 2.47, 2.86], "Si102–H238": [1.48, 1.48, 1.48, 1.47, 1.47, 1.58, 2.15], "H238–H239": [2.72, 2.43, 2.22, 2.17, 2.16, 1.23, 0.77]}}, "r²SCAN": {"distance_along_it_angstrom": [0.0, 0.93, 1.86, 2.51, 3.56, 4.08, 4.67], "uncorrected_energy_eV": [0.0, 0.13, 0.35, 0.22, 1.13, 0.7, 0.54], "lengths_angstrom": {"Si85–Si93": [2.91, 2.62, 2.42, 2.37, 2.4, 2.38, 2.37], "Si88–H239": [2.9, 2.69, 2.69, 2.87, 2.91, 3.02, 2.99], "Si93–H239": [1.55, 1.59, 1.95, 2.48, 2.46, 2.66, 2.95], "Si102–H238": [1.48, 1.48, 1.47, 1.47, 1.58, 1.88, 2.13], "H238–H239": [2.7, 2.39, 2.18, 2.14, 1.23, 0.81, 0.77]}}}, "hydrogen's_vibrations_in_r²SCAN": {"moving_atoms_with_all_others_held": ["H238", "H239"], "harmonic_modes_per_cm": {"start": [643, 667, 753, 813, 1779, 2204], "top": ["1165i", 354, 410, 807, 820, 1824], "end": [281, 346, 509, 583, 721, 3763]}, "zero_point_energy_to_add_eV": {"barrier": {"H": -0.164, "D": -0.116}, "reverse_barrier": {"H": -0.123, "D": -0.087}, "reaction_energy": {"H": -0.041, "D": -0.029}}}, "rates": {"about": "Estimates as (kT/h) exp(−barrier/kT), with any zero-point term above, and with no entropy or tunnelling. They are for atoms that already lie as at that end, so the supply of a reactant isn't in them. A barrier under 0.15 eV has none, nor has a path with no top between its ends, or an end that is held or that lies over a dip. The isotope ratio is from the harmonic partition functions of the modes above. An error of 0.1 eV is a factor of 18 at 125 °C, and of 6 at 400 °C.", "forward at 125 °C": {"log10_per_second": {"HSE06": 0.6, "HISS": -1.6, "r²SCAN": 0.6}, "spread_in_decades": 2.2, "rate_over_that_with_D_for_every_moving_H": 3.5}, "forward at 400 °C": {"log10_per_second": {"HSE06": 5.8, "HISS": 4.6, "r²SCAN": 5.8}, "spread_in_decades": 1.2, "rate_over_that_with_D_for_every_moving_H": 2.1}, "reverse at 125 °C": {"log10_per_second": {"HSE06": 7.0, "HISS": 6.1, "r²SCAN": 7.0}, "spread_in_decades": 0.9, "rate_over_that_with_D_for_every_moving_H": 3.7}, "reverse at 400 °C": {"log10_per_second": {"HSE06": 9.7, "HISS": 9.1, "r²SCAN": 9.7}, "spread_in_decades": 0.6, "rate_over_that_with_D_for_every_moving_H": 2.4}}, "electrons_in_HSE06": {"gap of Si, eV": 1.13, "start": {"iao_charges": {"H238": -0.12, "H239": -0.17, "Si102": 0.65, "Si88": 0.0, "Si93": -0.03}, "localised orbitals over the valence edge of Si": [{"eV": 0.35, "spin": "both", "filling": 1.0, "largest_shares": {"Si85": 0.29, "H239": 0.08, "Si93": 0.06, "Si74": 0.05}}]}, "top": {"iao_charges": {"H238": -0.03, "H239": -0.25, "Si102": 0.42, "Si88": 0.01, "Si93": -0.08}, "localised orbitals over the valence edge of Si": [{"eV": 0.36, "spin": "both", "filling": 1.0, "largest_shares": {"H239": 0.27, "Si102": 0.16, "H238": 0.1, "Si88": 0.05}}]}, "end": {"iao_charges": {"H238": 0.01, "H239": -0.04, "Si102": 0.23, "Si88": 0.01, "Si93": -0.13}, "localised orbitals over the valence edge of Si": [{"eV": 0.48, "spin": "both", "filling": 1.0, "largest_shares": {"Si102": 0.34, "Si93": 0.09, "Si94": 0.07, "H238": 0.06}}]}}, "ends_in_HSE06": {"start": [{"atom": "H238", "bonds_angstrom": {"Si102": 1.48}}, {"atom": "H239", "bonds_angstrom": {"Si93": 1.549}}, {"atom": "Si102", "bonds_angstrom": {"H238": 1.48, "O107": 1.667, "Si93": 2.331, "Si94": 2.358}, "bond_angles_degrees": [103.6, 105.1, 106.2, 109.2, 109.9, 121.5]}, {"atom": "Si88", "bonds_angstrom": {"Si78": 2.356, "Si96": 2.358, "Si79": 2.375, "Si93": 2.376}, "bond_angles_degrees": [96.6, 106.0, 107.8, 109.2, 116.6, 119.2]}, {"atom": "Si93", "bonds_angstrom": {"H239": 1.549, "Si102": 2.331, "Si103": 2.354, "Si88": 2.376}, "bond_angles_degrees": [90.6, 92.8, 94.0, 116.2, 120.3, 122.9]}], "end": [{"atom": "H238", "bonds_angstrom": {"H239": 0.771}}, {"atom": "H239", "bonds_angstrom": {"H238": 0.771}}, {"atom": "Si102", "bonds_angstrom": {"O107": 1.722, "Si93": 2.441, "Si94": 2.446}, "bond_angles_degrees": [93.4, 103.1, 107.6]}, {"atom": "Si88", "bonds_angstrom": {"Si78": 2.365, "Si96": 2.371, "Si79": 2.383, "Si93": 2.392}, "bond_angles_degrees": [104.0, 107.2, 107.5, 110.5, 113.0, 114.0]}, {"atom": "Si93", "bonds_angstrom": {"Si85": 2.37, "Si103": 2.391, "Si88": 2.392, "Si102": 2.441}, "bond_angles_degrees": [103.9, 104.5, 106.3, 106.6, 112.8, 121.7]}]}, "near_atoms_in_HSE06_angstrom": {"start": {"H239": [-0.98, 1.22, 0.73], "H238": [-0.5, -1.27, 1.71], "Si102": [-1.31, -1.57, 0.5], "Si93": [-1.98, 0.54, -0.24], "Si94": [0.18, -2.5, -1.07], "Si88": [-1.04, 1.6, -2.14], "Si81": [1.72, -1.07, -2.16], "Si99": [2.19, 2.1, 0.35], "O110": [1.83, 1.69, 1.88], "Si96": [0.44, 3.01, -0.96], "Si89": [3.17, 0.31, -0.82], "Si78": [0.31, 0.26, -3.53], "O107": [-2.41, -2.72, 0.99], "O227": [1.52, -0.91, 3.45], "Hf146": [1.05, 1.11, 3.59], "O108": [1.55, -3.35, 1.66], "Si103": [-3.87, 1.45, 0.82], "O195": [-0.48, 2.41, 3.55], "O199": [-0.56, 0.03, 4.29], "O114": [-3.41, 2.07, 2.28], "Si85": [-3.64, -0.97, -2.11], "O115": [-2.06, 3.91, 1.02], "Si104": [-0.93, 4.56, 0.09], "O139": [-0.98, -2.88, 3.58], "O177": [-3.09, -0.72, 3.72], "O105": [-4.98, 0.24, 1.25], "Si101": [-3.52, -3.8, 0.39], "Si79": [-2.43, 2.92, -3.54]}, "top, those over 0.1 Å from the start": {"H239": [0.0, 0.0, 0.0], "H238": [-0.27, -0.47, 1.1], "Si102": [-1.37, -1.48, 0.6], "Si93": [-2.37, 0.23, -0.69], "Si94": [0.15, -2.37, -0.97], "O114": [-3.31, 1.99, 2.19], "Si85": [-3.75, -1.05, -2.16]}, "end, those over 0.1 Å from the start": {"H239": [0.36, 0.39, 0.07], "H238": [0.19, 0.05, 0.75], "Si102": [-1.35, -1.44, 0.82], "Si93": [-2.39, 0.18, -0.68], "Si94": [0.09, -2.35, -0.93], "O107": [-2.49, -2.71, 1.08], "O114": [-3.3, 1.98, 2.18], "Si85": [-3.76, -1.05, -2.17]}}, "other_routes_in_r²SCAN": ["Its top lies 0.28 eV under the given one's, and in it Si102–H238 doesn't change as named and H238–H239 doesn't change as named."], "run_times": ["r²SCAN relaxation in our DFT code (237 atoms): 120 s on 16 vCPUs (AMD EPYC).", "r²SCAN single point with a search for lower states in our DFT code, 5 runs (236 to 238 atoms): 243 to 629 s each on 16 vCPUs (AMD EPYC, Intel Xeon).", "sketches of the reaction's routes from a model of springs: 5 s on 2 vCPUs (Intel Xeon).", "searches for saddles and their ends with a learned potential, and not DFT (238 atoms): 15 s on one shared H100.", "r²SCAN single point in our DFT code, 4 runs (238 atoms): 113 to 309 s each on 16 vCPUs (AMD EPYC 9755, Intel Xeon).", "r²SCAN relaxation of a reaction's end in our DFT code, 9 runs (236 to 238 atoms): 93 to 487 s each on 16 vCPUs (AMD EPYC, Intel Xeon).", "r²SCAN elastic band in our DFT code, 2 runs (238 atoms): 1,408 to 2,348 s each on 16 vCPUs (AMD EPYC, Intel Xeon).", "HSE06 relaxation in our DFT code (237 atoms): 712 s on 16 vCPUs (AMD EPYC).", "HSE06 single point with a search for lower states in our DFT code, 4 runs (237 to 238 atoms): 1,194 to 2,789 s each on 32 vCPUs (AMD EPYC, Intel Xeon).", "HSE06 relaxation of a reaction's end in our DFT code, 2 runs (238 atoms): 724 to 1,565 s each on 16 vCPUs (AMD EPYC, AMD EPYC 9755).", "HSE06 elastic band in our DFT code (238 atoms): 5,695 s on 32 vCPUs (AMD EPYC).", "HSE06 relaxation of a reaction's end in our DFT code (236 atoms): 29 s on one H200.", "HSE06 single point with a search for lower states in our DFT code (236 atoms): 47 s on one H200.", "HISS single point with a search for lower states in our DFT code, 4 runs (237 to 238 atoms): 1,365 to 3,555 s each on 32 vCPUs (AMD EPYC, Intel Xeon).", "HISS single point with a search for lower states in our DFT code (236 atoms): 64 s on one H200.", "r²SCAN displacements of hydrogen in our DFT code, 3 runs (238 atoms): 498 to 1,799 s each on 16 vCPUs (AMD EPYC, Intel Xeon)."]}